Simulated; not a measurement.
{"formula": "Ag3ZrF7", "space_group": "Cm", "property": "large polarons", "method": {"name": "r²SCAN, by Fröhlich's model and Feynman's solution of it, from the band masses, the Born charges and the vibrations at Γ", "program": "dft", "known_error": "In our tests on six simple semiconductors and halides, the electrons' coupling lay within 20% of the value that follows from measurements in five (listed by Devreese, arXiv:cond-mat/0004497) and was half of it in CuCl (whose measured phonon we took from memory), and holes, edges of d or f bands and compounds of Pb, Bi or Po weren't tested."}, "notes": ["Masses are in electron masses, at the polar phonons' energy from each band edge, and α is the Fröhlich coupling. The model leaves out short-range forces, which can trap a carrier whatever its α.", "Here k is in the reciprocal vectors of the cell that is given.", "The remaining notes are on the crystal's structure and ground state.", "r²SCAN puts Cu's and Ag's filled d levels too high, so such a compound's gap is typically 1 to 2 eV too narrow, and can close."], "caution": "Some of these results are doubtful; see the notes after them.", "structure": {"cell": {"a": 7.73, "b": 7.612, "c": 6.272, "beta": 119.99}, "sites": [["Ag", "2a", 0, 0, 0], ["Ag", "4b", 0.0103, 0.214, 0.6062], ["Zr", "2a", 0.5563, 0, 0.1073], ["F", "2a", 0.3392, 0, 0.2043], ["F", "2a", 0.6304, 0, 0.8292], ["F", "2a", 0.8697, 0, 0.2804], ["F", "4b", 0.1453, 0.2884, 0.338], ["F", "4b", 0.3651, 0.1892, 0.8626]], "relaxed_in": "r²SCAN", "starting_structure": "a calculated one from the Alexandria database"}, "values": {"electron_frohlich_coupling": null, "electron_polaron_binding_meV": null, "electron_polaron_mass_m_e": null, "hole_frohlich_coupling": null, "hole_polaron_binding_meV": null, "hole_polaron_mass_m_e": null, "mean_longitudinal_polar_phonon_meV": null}, "ground_state": {"method": "r²SCAN", "program": "dft", "energy_above_hull_meV_per_atom": 15, "magnetic_order": "none"}, "notes_on_the_results": {"notes": ["A polar vibration is so soft that the coupling depends on small errors in the forces. The lowest polar one lies at 20 cm⁻¹, and its kinetic energy is 50% F and 45% Ag. Adding (2.5 meV)² to the square of each vibration's energy changes the coupling by more than our limit of 8%.", "ε∞ is 2.95 and ε₀ is too large to be sure of, and 1/ε∞ − 1/ε₀, as a mean over directions, is 0.274. The longitudinal polar modes that screen most lie between 4 and 64 meV. One mean stands for them only roughly. Of all this, only ε∞ counts as a value.", "Electrons, at Γ: the conductivity mass is 0.69, and α uses ⟨√m⟩² = 0.70. Summed over the polar modes, α is 6.20, and with a mean phonon of 24 meV the length √(ħ/2mω) is 15.1 Å. The polaron is bound by 168 meV, and its mass is 5.5. The polaron's binding and mass are unsure, since so strongly coupled a carrier may well trap itself and hop, which a large polaron's model doesn't describe. None of these numbers for the electrons counts as a value, since they rest on that soft vibration.", "Holes, at the zone-boundary point k = (0, 1, 0): the conductivity mass is 7.8, and α uses ⟨√m⟩² = 14. Summed over the polar modes, α is 28.35, and with a mean phonon of 23 meV the length √(ħ/2mω) is 3.5 Å. The polaron is bound by 2070 meV, and its mass is 670000. With the band's anisotropy, the coupling is taken to add to the polaron's mass as α = 45.83 would in a round band. By direction and band, the masses run from about 2.7 to 66 or more, so one mass stands for them only roughly. The polaron's binding and mass are unsure, since so strongly coupled a carrier may well trap itself and hop, which a large polaron's model doesn't describe. None of these numbers for the holes counts as a value, since they rest on that soft vibration, and since in r²SCAN another valley at the zone-boundary point k = (0.5, 0.5, −0.5), or a flat stretch of the band, lies within 0.05 eV of their edge, and the model leaves that out.", "The lowest vibration at Γ, at 20 cm⁻¹, is too near zero to tell whether the crystal would distort.", "In this method a strain lowers the structure's energy, so it is mechanically unstable, and these values are for it undistorted."]}, "run_times": {"this_property": ["r²SCAN DFPT Γ-point phonons, permittivity and Born charges with their ground state (11 atoms, 100 k-points, further k-points of its own for the field's response): 79 s on 16 vCPUs (Intel Xeon).", "r²SCAN single point with band energies, 5 runs (11 atoms, 60 k-points): from 12 s (bands at 52 k-points) to 42 s (bands at 105 k-points) on 4 vCPUs, summing to 2.4 min.", "Together these used 31 vCPU-minutes."]}}